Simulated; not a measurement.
{"formula": "C10H18N4O4S3", "space_group": "P-1", "property": "electric field gradients and quadrupole couplings", "method": {"name": "r²SCAN+rVV10", "program": "dft", "known_error": "In our tests on 74 crystals, 83 quadrupole couplings of various elements lay typically 10% from the measured ones, and within 25% four times in five, though small ones can be far off."}, "notes": ["The gradients are for atoms at rest. Vzz is the tensor's principal value of largest size. A coupling is the size of eQVzz/h, for the isotope's tabulated quadrupole moment Q (Stone, IAEA, INDC(NDS)-0833, 2021). A site's number counts its element's sites in the structure's order.", "Our tests had no ²H, and no ¹⁴N in a molecule. Where water or a CH₃, NH₃ or NH₄ group turns, a measured coupling is an average, and can be far smaller.", "The remaining notes are on the crystal's structure and ground state.", "In a crystal of molecules, the gap in r²SCAN+rVV10 was typically 35 to 45% narrower than by G₀W₀ in our tests."], "caution": "Some of these results are doubtful; see the notes after them.", "values": {"sites": {"C1": {"Vzz_1e21_V_per_m2": 2.59, "asymmetry": 1.0}, "C2": {"Vzz_1e21_V_per_m2": 3.01, "asymmetry": 0.21}, "C3": {"Vzz_1e21_V_per_m2": 3.19, "asymmetry": 0.05}, "C4": {"Vzz_1e21_V_per_m2": 3.76, "asymmetry": 0.04}, "C5": {"Vzz_1e21_V_per_m2": 1.52, "asymmetry": 0.54}, "C6": {"Vzz_1e21_V_per_m2": 1.51, "asymmetry": 0.26}, "C7": {"Vzz_1e21_V_per_m2": -2.66, "asymmetry": 0.81}, "C8": {"Vzz_1e21_V_per_m2": -2.24, "asymmetry": 0.88}, "C9": {"Vzz_1e21_V_per_m2": -2.33, "asymmetry": 0.78}, "C10": {"Vzz_1e21_V_per_m2": 3.72, "asymmetry": 0.09}, "H1": {"Vzz_1e21_V_per_m2": 2.69, "asymmetry": 0.05, "isotope": "2H", "quadrupole_coupling_size_MHz": 0.186, "highest_NQR_line_MHz": 0.142}, "H2": {"Vzz_1e21_V_per_m2": 2.68, "asymmetry": 0.04, "isotope": "2H", "quadrupole_coupling_size_MHz": 0.185, "highest_NQR_line_MHz": 0.14}, "H3": {"Vzz_1e21_V_per_m2": 2.7, "asymmetry": 0.08, "isotope": "2H", "quadrupole_coupling_size_MHz": 0.187, "highest_NQR_line_MHz": 0.144}, "H4": {"Vzz_1e21_V_per_m2": 2.78, "asymmetry": 0.03, "isotope": "2H", "quadrupole_coupling_size_MHz": 0.192, "highest_NQR_line_MHz": 0.146}, "H5": {"Vzz_1e21_V_per_m2": 2.76, "asymmetry": 0.04, "isotope": "2H", "quadrupole_coupling_size_MHz": 0.191, "highest_NQR_line_MHz": 0.145}, "H6": {"Vzz_1e21_V_per_m2": 2.69, "asymmetry": 0.05, "isotope": "2H", "quadrupole_coupling_size_MHz": 0.186, "highest_NQR_line_MHz": 0.142}, "H7": {"Vzz_1e21_V_per_m2": 2.82, "asymmetry": 0.06, "isotope": "2H", "quadrupole_coupling_size_MHz": 0.195, "highest_NQR_line_MHz": 0.149}, "H8": {"Vzz_1e21_V_per_m2": 2.74, "asymmetry": 0.03, "isotope": "2H", "quadrupole_coupling_size_MHz": 0.189, "highest_NQR_line_MHz": 0.143}, "H9": {"Vzz_1e21_V_per_m2": 2.78, "asymmetry": 0.08, "isotope": "2H", "quadrupole_coupling_size_MHz": 0.192, "highest_NQR_line_MHz": 0.148}, "H10": {"Vzz_1e21_V_per_m2": 2.77, "asymmetry": 0.08, "isotope": "2H", "quadrupole_coupling_size_MHz": 0.192, "highest_NQR_line_MHz": 0.148}, "H11": {"Vzz_1e21_V_per_m2": 2.68, "asymmetry": 0.04, "isotope": "2H", "quadrupole_coupling_size_MHz": 0.186, "highest_NQR_line_MHz": 0.141}, "H12": {"Vzz_1e21_V_per_m2": 2.76, "asymmetry": 0.04, "isotope": "2H", "quadrupole_coupling_size_MHz": 0.19, "highest_NQR_line_MHz": 0.145}, "H13": {"Vzz_1e21_V_per_m2": 2.72, "asymmetry": 0.05, "isotope": "2H", "quadrupole_coupling_size_MHz": 0.188, "highest_NQR_line_MHz": 0.143}, "H14": {"Vzz_1e21_V_per_m2": 2.71, "asymmetry": 0.01, "isotope": "2H", "quadrupole_coupling_size_MHz": 0.187, "highest_NQR_line_MHz": 0.141}, "H15": {"Vzz_1e21_V_per_m2": 2.8, "asymmetry": 0.03, "isotope": "2H", "quadrupole_coupling_size_MHz": 0.194, "highest_NQR_line_MHz": 0.147}, "H16": {"Vzz_1e21_V_per_m2": 2.72, "asymmetry": 0.08, "isotope": "2H", "quadrupole_coupling_size_MHz": 0.188, "highest_NQR_line_MHz": 0.145}, "H17": {"Vzz_1e21_V_per_m2": 2.76, "asymmetry": 0.08, "isotope": "2H", "quadrupole_coupling_size_MHz": 0.191, "highest_NQR_line_MHz": 0.147}, "H18": {"Vzz_1e21_V_per_m2": 2.75, "asymmetry": 0.07, "isotope": "2H", "quadrupole_coupling_size_MHz": 0.19, "highest_NQR_line_MHz": 0.146}, "O1": {"Vzz_1e21_V_per_m2": -13.6, "asymmetry": 0.37, "isotope": "17O", "quadrupole_coupling_size_MHz": 8.41, "highest_NQR_line_MHz": 2.46}, "O2": {"Vzz_1e21_V_per_m2": 18.0, "asymmetry": 0.68, "isotope": "17O", "quadrupole_coupling_size_MHz": 11.2, "highest_NQR_line_MHz": 3.11}, "O3": {"Vzz_1e21_V_per_m2": -13.6, "asymmetry": 0.3, "isotope": "17O", "quadrupole_coupling_size_MHz": 8.41, "highest_NQR_line_MHz": 2.48}, "O4": {"Vzz_1e21_V_per_m2": 18.0, "asymmetry": 0.65, "isotope": "17O", "quadrupole_coupling_size_MHz": 11.1, "highest_NQR_line_MHz": 3.12}, "N1": {"Vzz_1e21_V_per_m2": 12.6, "asymmetry": 0.47, "Vzz_axis": "at 60° to its shortest bond (to C)", "isotope": "14N", "quadrupole_coupling_size_MHz": 6.22, "highest_NQR_line_MHz": 5.4}, "N2": {"Vzz_1e21_V_per_m2": -10.0, "asymmetry": 0.17, "Vzz_axis": "at 88° to its shortest bond (to C)", "isotope": "14N", "quadrupole_coupling_size_MHz": 4.95, "highest_NQR_line_MHz": 3.93}, "N3": {"Vzz_1e21_V_per_m2": 12.3, "asymmetry": 0.53, "Vzz_axis": "towards a neighbouring O", "isotope": "14N", "quadrupole_coupling_size_MHz": 6.08, "highest_NQR_line_MHz": 5.36}, "N4": {"Vzz_1e21_V_per_m2": -10.2, "asymmetry": 0.17, "Vzz_axis": "at 86° to its shortest bond (to C)", "isotope": "14N", "quadrupole_coupling_size_MHz": 5.02, "highest_NQR_line_MHz": 3.98}, "S1": {"Vzz_1e21_V_per_m2": -21.1, "asymmetry": 0.88, "isotope": "33S", "quadrupole_coupling_size_MHz": 35.4, "highest_NQR_line_MHz": 19.8}, "S2": {"Vzz_1e21_V_per_m2": -20.5, "asymmetry": 0.92, "isotope": "33S", "quadrupole_coupling_size_MHz": 34.3, "highest_NQR_line_MHz": 19.4}, "S3": {"Vzz_1e21_V_per_m2": -40.9, "asymmetry": 0.43, "isotope": "33S", "quadrupole_coupling_size_MHz": 68.7, "highest_NQR_line_MHz": 35.4}}}, "structure": {"cell": {"a": 5.627, "b": 11.078, "c": 13.908, "alpha": 113.97, "beta": 102.62, "gamma": 89.79}, "sites": [["C", "2i", 0.017, 0.1583, 0.4896], ["C", "2i", 0.1508, 0.334, 0.9902], ["C", "2i", 0.1296, 0.9317, 0.734], ["C", "2i", 0.2399, 0.4202, 0.3732], ["C", "2i", 0.1804, 0.8984, 0.055], ["C", "2i", 0.239, 0.0919, 0.463], ["C", "2i", 0.2124, 0.7805, 0.9586], ["C", "2i", 0.2699, 0.7259, 0.3063], ["C", "2i", 0.4493, 0.3087, 0.2321], ["C", "2i", 0.4513, 0.3512, 0.8103], ["H", "2i", -0.0378, 0.8895, 0.7403], ["H", "2i", 0.0453, 0.304, 0.9074], ["H", "2i", 0.0586, 0.4013, 0.3188], ["H", "2i", -0.0093, 0.9224, 0.044], ["H", "2i", 0.1121, 0.0323, 0.7401], ["H", "2i", 0.1903, -0.0072, 0.3979], ["H", "2i", 0.2643, 0.4261, 0.0159], ["H", "2i", 0.2679, 0.2581, -0.0028], ["H", "2i", 0.2687, 0.3415, 0.4013], ["H", "2i", 0.2545, 0.5157, 0.4418], ["H", "2i", 0.2253, 0.8787, 0.1275], ["H", "2i", 0.3471, 0.1489, 0.4367], ["H", "2i", 0.2808, 0.9312, 0.798], ["H", "2i", 0.2983, 0.9836, 0.0671], ["H", "2i", 0.3498, 0.0848, 0.5351], ["H", "2i", 0.3375, 0.2582, 0.7821], ["H", "2i", 0.3401, 0.4336, 0.8352], ["H", "2i", 0.3992, 0.6402, 0.1217], ["O", "2i", 0.1831, 0.7911, 0.2573], ["O", "2i", 0.2023, 0.7246, 0.3934], ["O", "2i", 0.3339, 0.2053, 0.2098], ["O", "2i", 0.3867, 0.675, 0.8216], ["N", "2i", 0.0135, 0.2063, 0.5905], ["N", "2i", 0.4296, 0.4257, 0.3169], ["N", "2i", 0.3716, 0.798, 0.9106], ["N", "2i", 0.4505, 0.6442, 0.2777], ["S", "2i", 0.0461, 0.6274, 0.9167], ["S", "2i", 0.2157, 0.8285, 0.6102], ["S", "2i", 0.3983, 0.4315, 0.6458]], "relaxed_in": "r²SCAN+rVV10", "starting_structure": "a measured one from the Crystallography Open Database"}, "ground_state": {"method": "r²SCAN+rVV10", "program": "dft", "energy_above_hull_meV_per_atom": 290, "magnetic_order": "none"}, "notes_on_the_results": {"notes": ["By Löwdin's projections, N1's p orbital along the axis of Vzz holds 0.83 electrons, and the two across it 1.40 each on average; N3's p orbital along the axis of Vzz holds 0.84 electrons, and the two across it 1.39 each on average; N4's p orbital along the axis of Vzz holds 1.65 electrons, and the two across it 1.18 each on average. These counts move charge from anions to cations, so they compare only between sites with like neighbours, and to about 0.03 electron. In our tests such counts followed large changes of a gradient, but not always those of about 10%.", "Where the asymmetry is near 1, Vzz's sign and axis say little.", "The remaining notes are on the crystal's structure and ground state.", "Its volume ends 7% smaller than in the measured structure from which it began. The calculation leaves out thermal and zero-point expansion."]}, "run_times": {"this_property": ["r²SCAN+rVV10 single point with electric field gradients (78 atoms, 63 k-points): 24 s on 16 vCPUs (AMD EPYC).", "r²SCAN+rVV10 single point (78 atoms, 63 k-points): 35 s on 16 vCPUs (AMD EPYC).", "Together these used 16 vCPU-minutes."]}}